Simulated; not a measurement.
{"formula": "LiTa3O8", "space_group": "C2/c", "property": "point defect", "of": {"defect": "Cl on O's site", "site": ["O", "8f", 0.1461, 0.0491, 0.0639]}, "method": {"name": "HSE06 supercell at one k-point, with the atoms relaxed from where r²SCAN left them after a search in PBEsol, and corrected for its size, with r²SCAN's changes of energy in a larger supercell of 192 atoms", "program": "VASP 6.6.1, with our DFT code for the band gap and the permittivities, and pydefect 0.10.1 for the correction", "known_error": "Twenty donors' levels were 0.13 eV from measured ones on average, but the eight deeper than 0.1 eV were 0.3 off and the worst 1.2; those tests had no larger supercell and no relaxation in the hybrid."}, "notes": ["Only the nearest neighbours are listed, so longer bonds may be left out. An element's sites are numbered in the order in which the structure lists them.", "In such a compound of Ta, HSE06's gap may be too wide as well as too narrow, and the levels' depths err with it.", "The remaining notes are on the crystal's structure and ground state.", "In a wide-gap oxide of Ti, V, Nb, Ta, Mo or W, the gap in r²SCAN is typically 0 to 15% below the measured edge of absorption, by our tests."], "caution": "Some of these results are doubtful; see the notes after them.", "structure": {"cell": {"a": 9.429, "b": 11.565, "c": 5.045, "beta": 90.95}, "sites": [["Li", "4e", 0, 0.1571, 0.25], ["Ta", "4e", 0, 0.6692, 0.25], ["Ta", "8f", 0.2406, 0.0868, 0.7463], ["O", "8f", 0.1167, 0.197, 0.6048], ["O", "8f", 0.1166, 0.3219, 0.0754], ["O", "8f", 0.1325, 0.4365, 0.5817], ["O", "8f", 0.1461, 0.0491, 0.0639]], "relaxed_in": "r²SCAN", "starting_structure": "a calculated one from the Materials Project"}, "values": {"host_band_gap_eV": 4.98, "stable_charges": null, "transition_levels": [{"charges": "+1/-1", "above_valence_band_eV": null, "below_conduction_band_eV": null}]}, "ground_state": {"method": "r²SCAN", "program": "our DFT code", "energy_above_hull_meV_per_atom": 0, "magnetic_order": "none"}, "notes_on_the_results": {"notes": ["Charges from +1 to −1 were calculated, in a supercell of 96 atoms whose images lie 10.1 Å apart. There, at one mean-value k-point, away from Γ, VASP relaxed 33 defect structures with PBEsol, and then, with r²SCAN, the best at each charge that the defect held. A relaxation stops, often at its first step in the second functional, once it is predicted to gain under 4 meV more in the first or 8 meV in the second, and that gain is counted. One that runs out of steps may have up to 50 meV left. The size correction (after Kumagai and Oba) uses a static permittivity of 24 to 30 by axis. Each of three sites of O had its own search through the charges. The numbers here are for the site O4, on which the defect costs least in r²SCAN, to within 0.05 eV, at a charge of 0. Of the four sites that O has, only three were calculated.", "VASP then relaxed the perfect cell and three of the defect's structures in HSE06, on the same lattice. The perfect cell's atoms moved by up to 0.02 Å, which gained 0.12 eV, and the defect's structures were given the same moves beforehand. The valence-band top is the perfect cell's highest level, moved by r²SCAN's step from its k-point to the true top. The gap of 4.98 eV is HSE06's by our DFT code on r²SCAN's structure, plus the 0.04 eV by which relaxing widened it at the cell's k-point. These values leave out spin–orbit coupling, which narrows the ground state's gap by 0.03 eV.", "With r²SCAN, VASP also relaxed the states that are stable or nearly so in a larger supercell, of 192 atoms whose images lie 13.7 Å apart, and corrected them likewise. That changed their energies by +0.02 eV at +1, −0.01 eV at 0 and −0.04 eV at −1. HSE06 wasn't run in that cell, and its energies at those charges are given the same changes.", "As the Fermi level rises through the gap, the defect's charge seems to go from +1 to −1. (+1/−1) isn't settled: at a charge of 0, the study in r²SCAN, with self-interaction taken out, traps its electron, and the hybrid binds it less than that study does, and by under 0.6 eV if at all, starting from a structure from that study. Whatever that state's energy, the charges +1 and −1 cross 4.66 eV above the valence-band top and 0.32 eV below the conduction-band bottom, so the donor level is at least that deep. The charge of −1 may not be stable at all, since the state at a charge of 0 may lie lower.", "Counting from the valence-band top, the study from r²SCAN's energies, in HSE06's gap of 4.94 eV on r²SCAN's structure, has (+1/0) at 4.50 eV; (0/−1) unsettled at 4.80 eV. That study's energy at a charge of 0 isn't plain r²SCAN's, whose self-interaction tends to spread a carrier. The trapped electron's energy is taken from its orbital, as calculated in the same structure without that carrier.", "At a charge of +1, it has 1 Li at 2.28 Å and 2 Ta at 2.41 to 2.50 Å, where O had 2 Ta at 1.89 to 2.01 Å and 1 Li at 2.11 Å, and lies 0.4 Å off the site. At a charge of −1, it has 1 Li at 2.19 Å and 2 Ta at 2.36 Å, where O had 2 Ta at 1.89 to 2.01 Å and 1 Li at 2.11 Å, and lies 0.7 Å off the site, and one Li atom has moved 0.8 Å away from the defect's site.", "The defect's own relaxation in HSE06 gained 0.03 eV at +1 and 0.04 eV at −1. With self-interaction taken out, the study in r²SCAN traps an electron 0.44 eV from the conduction-band bottom, at a charge of 0. Methods can differ by half an eV or more on such a carrier, even on one structure.", "At a charge of −1 the extra electrons spread widely from each of the search's usual starting structures that settled in PBEsol, whose conduction band lies too low. So four distorted starting structures were relaxed again at a k-point where that band lies 0.20 eV higher. The lowest structure that kept those electrons localised was relaxed in r²SCAN at the usual k-point, and kept them there too.", "The levels on the other sites are only for information, and are from r²SCAN's energies in the first supercell, counted from HSE06's valence-band top. On O2 it costs 0.29 eV more in mid-gap, and has (+1/0) at 4.56 eV. On O1 it costs 0.55 eV more in mid-gap, and has (+1/0) at 4.63 eV.", "These further numbers aren't settled. A state at a charge of 0 isn't counted, since a carrier is bound less than in r²SCAN with its self-interaction taken out. If it is counted, then by HSE06's own states, at +1, 0 and −1, the metastable (+1/0) lies 0.24 eV below the conduction-band bottom."]}, "run_times": {"this_property": ["Our DFT code, r²SCAN single point (24 atoms, 36 k-points): 7 s on 4 vCPUs (AMD EPYC 9R45).", "Our DFT code, HSE06 single point with band energies (24 atoms, 24 k-points, bands at 6 k-points): 64 s on 16 vCPUs (AMD EPYC).", "Our DFT code, r²SCAN single point with band energies (24 atoms, 90 k-points, bands at 4 k-points): 7 s on 16 vCPUs (AMD EPYC).", "Our DFT code, r²SCAN DFPT Γ-point phonons, permittivity and Born charges with their ground state (24 atoms, 36 k-points, further k-points of its own for the field's response): 52 s on 16 vCPUs (AMD EPYC).", "pydefect, finite-size charge corrections, 49 runs: 2 to 4 s each on 4 vCPUs, summing to 1.9 min.", "Its runs, timed or not, include those on the perfect crystal, and the semilocal search for the defect's structures."]}}